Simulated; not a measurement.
{"formula": "W3Al8", "space_group": "C2/m", "property": "surface energy and work function", "of": {"face": "(3 1 -2)", "termination": "W3Al8, with W3Al8 at 2.22 Å beneath it as cut"}, "method": {"name": "r²SCAN on a slab", "program": "dft", "known_error": "In our r²SCAN tests, work functions were 0.2 eV too low on average and up to 0.7 (37 faces of 16 crystals), and five elements' mean surface energies within 21% of measurement; compounds' are untested."}, "notes": ["The surface stress is rough: in our test on one face of a metal, it went from 0.8 to 1.9 N/m with the mesh and the thickness.", "The cut breaks 24.4 W–Al (2.56 to 2.93 Å) and 20.3 Al–Al (2.65 to 2.85 Å) bonds per nm², for the two new faces together.", "The slab is bare and stoichiometric. A learned potential (PET-OMat) chose its cut and starting positions, from which r²SCAN relaxed it. A reconstruction may have been missed, and no other thickness was tried.", "The values leave out spin–orbit coupling."], "structure": {"cell": {"a": 9.111, "b": 3.659, "c": 10.019, "beta": 101}, "sites": [["W", "2a", 0, 0, 0], ["W", "4i", 0.0947, 0, 0.6575], ["Al", "4i", 0.1859, 0, 0.2765], ["Al", "4i", 0.2722, 0, 0.91], ["Al", "4i", 0.367, 0, 0.5429], ["Al", "4i", 0.4609, 0, 0.1802]], "relaxed_in": "r²SCAN", "starting_structure": "a calculated one, made by putting other elements into a structure from the Materials Project or the Crystallography Open Database and relaxing it with the learned potential PET-OMat", "slab": {"atoms": 55, "thickness_A": 11.1, "surface_cell": {"a": 7.13, "b": 10.35, "gamma": 88.4}}}, "values": {"surface_energy_J_per_m2": 1.85, "work_function_eV": 4.58, "tensile_surface_stress_averaged_over_directions_N_per_m": 3.8, "outer_atoms_move_out_from_slab_middle_A": {"W": -0.15, "Al": {"least": -0.05, "greatest": 0.31}}}, "ground_state": {"method": "r²SCAN", "program": "dft", "energy_above_hull_meV_per_atom": 0, "magnetic_order": "none"}, "run_times": {"this_property": ["The learned potential PET-OMat, first guess at the structure, which DFT may not use (11 atoms): 10 s on 4 vCPUs (AMD EPYC).", "The learned potential PET-OMat, screening and relaxations of candidate slabs, 3 runs (at most 112 atoms): from 32 s (1 face) to 2.7 min (19 faces) on 16 vCPUs, summing to 3.9 min.", "r²SCAN relaxation in a fixed cell, 3 runs (55 atoms, cell with vacuum): from 44 s (24 k-points, 6 steps) to 57 s (20 k-points, 7 steps) on 16 vCPUs, summing to 2.5 min.", "r²SCAN single point, 4 runs: from 28 s (11 atoms, 1,395 k-points) to 55 s (55 atoms, 48 k-points, cell with vacuum) on 16 vCPUs, summing to 3.0 min.", "r²SCAN single point, 2 runs (11 atoms): 56 s (1,392 k-points) and 95 s (1,440 k-points) on 4 vCPUs (AMD EPYC).", "Together these used 2.7 vCPU-hours.", "These runs were for 3 cuts of its faces together."]}}